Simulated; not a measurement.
{"property": "migration barrier of a dopant or an impurity", "host": "In2O3", "host_structure": "bixbyite", "guest": "Ar", "defect": "interstitial Ar", "charge": 0, "unpaired_electrons": 0, "choice_of_charge": "Only this charge was tried. It needn't be the stable one at a given Fermi level.", "definition": "The highest point of the lowest path that was found on which the guest can travel without end in at least one direction, counted from the defect's lowest form (a form is a relaxed local minimum), at a fixed charge and spin. As for diffusion in equilibrium, the path needn't pass through that form, though a guest that starts there has to get out of it first. The guest may take a host atom's site while that atom stays beside it (within 3.3 Å for the lowest form, unless the path has a lower one, and about 4.7 Å on the way, or 0.3 Å more in the larger cell). It leaves out the energy to form the defect, and any trapping at others.", "method": "Plane-wave PAW DFT in our DFT code, on the host's r²SCAN lattice, with the supercell fixed and all atoms free. Forms were relaxed from many starts and joined by climbing-image elastic bands, in r²SCAN at 420 eV, in 80 sites with one mean-value k-point. The search then went on from its low forms and hops in 320 sites with one mean-value k-point. In all it took 117 relaxations and 58 bands in r²SCAN. r²SCAN's barrier is from single points on the deciding structures, at 520 eV with 2×2×2 k-points. HSE06's adds to each of those the change from r²SCAN to HSE06 in the 80-site cell, where both relaxed the forms and the bands. HSE06 had no search of its own. The barrier has no spin polarisation. Single points at 420 eV, with the searches' k-points, then tested the lowest form and the highest saddle against r²SCAN's triplet and, if that lay under 2.5 eV above, against a start with opposite spins. Warnings about magnetism can come from those. There is no zero-point, thermal, spin–orbit or added dispersion term.", "known_errors": "Against measured barriers of interstitials, r²SCAN missed 13 in covalent semiconductors, mostly silicon, by 0.11 eV on average (at worst 0.75 too low); 5 of H, Li and He in TiO₂, SnO₂ and In₂O₃ by 0.42 eV on average (at worst 1.15 too low); and 10 loosely measured ones, most in nitrides, by 0.43 eV on average (at worst 1.15 too low). HSE06 did about as well. None was of a halogen or in HfO₂, ZrO₂ or Al₂O₃, and a measured barrier can include trapping or be along a harder direction. The search can miss a lower form or path. A second one, with other random starts and twice the effort, moved 3 of 97 barriers by over 0.1 eV. VASP, on the same structures, came within 0.02 eV of 18 r²SCAN barriers of closed-shell defects in hosts with a gap, on average, and 0.11 at worst.", "migration_barrier_eV": {"r2SCAN": 2.41, "HSE06": 2.48}, "r2SCAN_barrier_is_for_travel": "in all three dimensions", "directions": {"about": "These are r²SCAN's as relaxed, and those by extent count from form A. Directions and planes are in the conventional cell, and stand for their equivalents, which together may span more dimensions than one path does. All but the lowest had a lighter search, and so are upper bounds.", "r2SCAN_barriers_by_extent_of_travel_eV": {"in all three dimensions": 2.41}}, "path": {"about": "Structures and energies here are r²SCAN's as relaxed, before the final single points, and energies count from form A. A letter stands for all of a form's copies by symmetry, and a hop may be taken either way. Up to five of the lowest forms are listed, with those on the path. Other atoms than those named may lie well off their sites.", "forms": {"A": {"r2SCAN_energy_eV": 0.0, "is": "Ar between the sites. Nearest to the guest are 3 O at 2.52 Å, 3 In at 2.57 Å, 6 O at 2.84 to 3.02 Å and 1 In at 3.09 Å."}, "B": {"r2SCAN_energy_eV": 0.7, "is": "Ar between the sites. Nearest to the guest are 1 In at 2.54 Å, 3 O at 2.56 Å, 3 O at 2.86 Å and 3 In at 2.89 to 2.90 Å."}, "C": {"r2SCAN_energy_eV": 1.05, "is": "Ar between the sites, with a displaced O atom 2.8 Å from it. Nearest to the guest are 2 In at 2.46 to 2.48 Å, 7 O at 2.65 to 2.81 Å and 1 In at 3.01 Å."}}, "hops": [{"hop": 1, "between": ["A", "B"], "largest_moves": "Ar by 5.0 Å and In by 1.1 Å", "r2SCAN_energies_along_it_eV": [0.0, 0.34, 1.32, 2.14, 2.41, 2.2, 2.05, 1.36, 0.78, 0.71, 0.7], "is_the_highest": true}], "a_sequence_of_hops_that_repeats": [1, 1], "at_the_highest_saddle": "Nearest to the guest are 1 O at 2.44 Å, 1 In at 2.49 Å, 4 O at 2.67 to 2.90 Å, 1 In at 2.78 Å and 1 In at 2.99 Å."}, "r2SCAN_as_relaxed_by_sites_in_the_supercell_eV": {"80": 2.61, "320": 2.41, "80, for the larger cell's form and saddle": 2.68}, "structures": {"about": "The cells are the host's r²SCAN ones. The atoms are those within 4.5 Å of the guest, in Å from it, as r²SCAN relaxed them. The saddle needn't lie beside the lowest form.", "space_group": "Ia-3 (206)", "conventional_cell_ang": [[10.157, 0.0, 0.0], [0.0, 10.157, 0.0], [0.0, 0.0, 10.157]], "supercell_ang": [[-10.157, 10.157, 10.157], [10.157, -10.157, 10.157], [10.157, 10.157, -10.157]], "lowest_form": ["Ar 0.00 0.00 0.00", "O 2.21 -1.17 0.30", "O -0.29 2.21 1.18", "O -1.18 -0.29 -2.21", "In 0.99 -2.09 -1.12", "In -2.09 1.13 -0.98", "In 1.13 0.99 2.09", "O -2.78 -0.42 0.34", "O -0.33 -2.79 0.43", "O -0.42 -0.34 2.79", "O 1.85 -0.46 -2.33", "O -0.46 2.34 -1.85", "O 2.34 1.85 0.47", "In -1.78 -1.79 1.79", "In 0.34 0.72 -3.31", "In 0.72 3.31 -0.34", "In 3.31 0.34 -0.72", "O -0.38 -3.21 -2.35", "O -3.21 2.35 0.39", "O 2.35 -0.38 3.21", "In -1.81 -1.82 -3.39", "In -1.82 3.39 1.82", "In 3.39 -1.81 1.83", "In -1.77 -3.98 -0.77", "In -3.98 0.77 1.78", "In 0.77 -1.77 3.98"], "highest_saddle": ["Ar 0.00 0.00 0.00", "O 1.72 -0.88 -1.49", "In -1.44 1.40 1.47", "O 1.44 -0.91 2.06", "O -1.34 2.36 -0.37", "O -2.74 0.09 0.11", "In 0.03 -1.86 -2.07", "O 0.55 2.07 1.96", "In 2.40 -1.74 0.36", "O -1.68 -0.34 2.62", "O 0.74 -3.10 -0.43", "In -2.52 0.98 -1.76", "O -1.18 -0.36 -3.01", "In 2.79 0.80 -1.88", "O 1.13 1.96 -2.69", "In -2.88 -1.66 1.21", "In -0.14 -1.73 3.24", "O -1.22 -2.99 1.81", "In 1.93 0.79 3.23", "In -0.24 3.46 -1.80", "O 4.02 -0.36 -0.38", "In 2.27 3.36 1.08", "O 3.42 2.40 -0.46", "O -1.63 2.43 -3.13", "In -0.20 1.17 -4.26", "O -1.48 -3.15 -2.81"]}, "warnings_in_any_run_including_those_set_aside": {"cutoff_below_recommended": "The cutoff of 420 eV is below the recommended 510 eV.", "neb_end_point": "The last end point is at least 0.879 eV higher than another geometry on the same side of the energy maximum, so the barrier from this end point is underestimated.", "lost_moment": "An atom or the cell lost its initial magnetic moment."}, "run_times": ["a first look at one charge, with several r²SCAN relaxations side by side, in our DFT code (81 atoms): 205 s on 16 vCPUs (AMD EPYC).", "a stretch of the search, which is many r²SCAN relaxations and elastic bands, in our DFT code (81 atoms): 5,682 s on 16 vCPUs (AMD EPYC).", "r²SCAN single point, in our DFT code, 2 runs (81 atoms): 20 to 21 s each on 16 vCPUs (AMD EPYC).", "a stretch of the search, which is many r²SCAN relaxations and elastic bands, in our DFT code, 2 runs (321 atoms): 3,495 to 6,841 s each on 32 vCPUs (AMD EPYC).", "r²SCAN single point, at the higher cutoff and on the finer mesh, in our DFT code, 3 runs (321 atoms): 689 to 801 s each on 16 vCPUs (AMD EPYC).", "relaxations in r²SCAN and then in HSE06, in our DFT code (81 atoms): 124 s on 16 vCPUs (AMD EPYC).", "elastic bands in r²SCAN and then in HSE06, with their ends' relaxations, in our DFT code, 2 runs (81 atoms): 635 to 637 s each on 16 vCPUs (AMD EPYC).", "HSE06 single point, in our DFT code (81 atoms): 91 s on 16 vCPUs (AMD EPYC).", "r²SCAN single points that test a closed shell against spin-polarised states, in our DFT code (321 atoms): 705 s on 32 vCPUs (AMD EPYC).", "r²SCAN and HSE06 single points that test a closed shell against spin-polarised states, in our DFT code, 2 runs (81 atoms): 279 to 296 s each on 16 vCPUs (AMD EPYC)."]}